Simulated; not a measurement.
{"formula": "BiIn3Te4", "space_group": "Immm", "property": "plasma frequency and Fermi velocity", "method": {"name": "r²SCAN+rVV10", "program": "The DFT code and BoltzTraP2 26.3.1", "known_error": "In our tests on 28 metals, its plasma frequencies missed the measured ones by 13% in the median and were mostly too high, most of all in the magnets Fe and FeSn, at 1.7 and 2.6 times the measured."}, "notes": ["BoltzTraP2 interpolated the bands from 7223 irreducible k-points. The sums over the Fermi surface are at 300 K, without spin–orbit coupling. The plasma frequency is Drude's, unscreened. All electrons are taken to have one mean free path λ, which isn't calculated. Correlations that make electrons heavier are left out."], "values": {"plasma_frequency_eV": 4.97, "rms_fermi_velocity_1e5_m_per_s": 7.24, "resistivity_times_mean_free_path_1e-16_ohm_m2": 15.6, "lowest_plasma_frequency_eV": 4.77, "highest_plasma_frequency_eV": 5.18, "resistivity_times_mean_free_path_along_best_axis_1e-16_ohm_m2": 14.7, "resistivity_times_mean_free_path_along_worst_axis_1e-16_ohm_m2": 16.5}, "structure": {"cell": {"a": 6.269, "b": 6.312, "c": 12.525}, "sites": [["Bi", "2a", 0, 0, 0], ["In", "2c", 0.5, 0.5, 0], ["In", "4j", 0.5, 0, 0.2508], ["Te", "2b", 0, 0.5, 0.5], ["Te", "2d", 0.5, 0, 0.5], ["Te", "4i", 0, 0, 0.2506]], "relaxed_in": "r²SCAN+rVV10", "starting_structure": "a calculated one from the Alexandria database"}, "ground_state": {"method": "r²SCAN+rVV10", "program": "dft", "energy_above_hull_meV_per_atom": 66, "magnetic_order": "none"}, "notes_on_the_results": {"notes": ["The plasma frequency is 5.18 eV along a, 4.95 along c and 4.77 along b, with a root mean square of 4.97. On their own k-mesh, these sums have 0.56 states per eV and atom at the Fermi level.", "The resistivity times λ is 14.7 × 10⁻¹⁶ Ω m² along a, 15.8 along c and 16.5 along b, with a harmonic mean of 15.6.", "The remaining notes are on the crystal's structure and ground state.", "The crystal's structure is within 0.1 Å of space group I4/mmm.", "The crystal's relaxation began in space group Pmn2_1 with 16 atoms in the primitive cell, and ended within 0.03 Å of the higher symmetry of space group Immm."]}, "run_times": {"this_property": ["r²SCAN+rVV10 single point with band energies, 15 runs (8 atoms, 200 k-points): from 10 s (bands at 59 k-points) to 55 s (bands at 1,806 k-points) on 16 vCPUs (AMD EPYC), summing to 7.5 min.", "BoltzTraP2, band interpolation and Boltzmann transport, 5 runs (8 atoms, 3 bands): from 6 s (59 irreducible k-points) to 44 s (2,533 irreducible k-points) on 4 vCPUs (AMD EPYC), summing to 80 s.", "BoltzTraP2, band interpolation and Boltzmann transport (8 atoms, 3 bands, 7,223 irreducible k-points): 2.8 min on 32 vCPUs (AMD EPYC).", "Together these used 3.6 vCPU-hours."]}}